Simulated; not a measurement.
{"formula": "Sr2Al7Sn", "space_group": "P-4m2", "property": "plasma frequency and Fermi velocity", "method": {"name": "r²SCAN", "program": "The DFT code and BoltzTraP2 26.3.1", "known_error": "In our tests on 28 metals, its plasma frequencies missed the measured ones by 13% in the median and were mostly too high, most of all in the magnets Fe and FeSn, at 1.7 and 2.6 times the measured."}, "notes": ["BoltzTraP2 interpolated the bands from 3759 irreducible k-points. The sums over the Fermi surface are at 300 K, without spin–orbit coupling. The plasma frequency is Drude's, unscreened. All electrons are taken to have one mean free path λ, which isn't calculated. Correlations that make electrons heavier are left out."], "values": {"plasma_frequency_eV": 4.66, "rms_fermi_velocity_1e5_m_per_s": 9.08, "resistivity_times_mean_free_path_1e-16_ohm_m2": 22.8, "lowest_plasma_frequency_eV": 1.9, "highest_plasma_frequency_eV": 5.55, "resistivity_times_mean_free_path_along_best_axis_1e-16_ohm_m2": 16.6, "resistivity_times_mean_free_path_along_worst_axis_1e-16_ohm_m2": 90.1}, "structure": {"cell": {"a": 4.597, "c": 11.046}, "sites": [["Sr", "2g", 0, 0.5, 0.2439], ["Al", "1a", 0, 0, 0], ["Al", "1b", 0.5, 0.5, 0], ["Al", "1c", 0.5, 0.5, 0.5], ["Al", "2g", 0, 0.5, 0.6368], ["Al", "2g", 0, 0.5, 0.8719], ["Sn", "1d", 0, 0, 0.5]], "relaxed_in": "r²SCAN", "starting_structure": "a calculated one from the Alexandria database"}, "ground_state": {"method": "r²SCAN", "program": "dft", "energy_above_hull_meV_per_atom": 51, "magnetic_order": "none"}, "notes_on_the_results": {"notes": ["The plasma frequency is 5.55 eV in the ab plane and 1.90 along c, with a root mean square of 4.66. On their own k-mesh, these sums have 0.24 states per eV and atom at the Fermi level.", "The resistivity times λ is 16.6 × 10⁻¹⁶ Ω m² in the ab plane and 90.1 along c, with a harmonic mean of 22.8."]}, "run_times": {"this_property": ["r²SCAN single point with band energies (10 atoms, 196 k-points, bands at 40 k-points): 20 s on 4 vCPUs (AMD EPYC).", "r²SCAN single point with band energies, 11 runs (10 atoms, 196 k-points): from 9 s (bands at 98 k-points) to 69 s (bands at 1,880 k-points) on 16 vCPUs (AMD EPYC), summing to 4.2 min.", "BoltzTraP2, band interpolation and Boltzmann transport, 5 runs (10 atoms, 6 bands): from 5 s (40 irreducible k-points) to 18 s (1,440 irreducible k-points) on 4 vCPUs (AMD EPYC), summing to 53 s.", "BoltzTraP2, band interpolation and Boltzmann transport (10 atoms, 6 bands, 3,759 irreducible k-points): 78 s on 32 vCPUs (AMD EPYC).", "Together these used 1.9 vCPU-hours."]}}